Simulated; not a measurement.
{"formula": "Na2YGaCl6", "space_group": "R3", "property": "Bader charges", "method": {"name": "r²SCAN+rVV10, with Bader's analysis of the density", "program": "our DFT code", "known_error": "In our tests on over 100 crystals, our DFT code's and VASP's mean charges of an element differed by 0.01 e in the median, and by about 0.3 e at most, in perchlorates, where our DFT code's match a calculation with all the electrons."}, "notes": ["A Bader charge is not an oxidation state: in a salt it's usually smaller, and in an alloy it also counts how the atoms share the space.", "Our own script averages the atoms' charges, and gives any maximum of the density on a bond between two like atoms of a non-metal or metalloid to those atoms.", "The remaining notes are on the crystal's structure and ground state.", "The gap of a halide in r²SCAN+rVV10 is typically 25 to 35% too narrow, by our tests."], "structure": {"cell": {"a": 6.984, "c": 18.96}, "sites": [["Na", "3a", 0, 0, 0], ["Na", "3a", 0, 0, 0.4865], ["Y", "3a", 0, 0, 0.6825], ["Ga", "3a", 0, 0, 0.1988], ["Cl", "9b", 0.0026, 0.3503, 0.4198], ["Cl", "9b", 0.0299, 0.7231, 0.5926]], "relaxed_in": "r²SCAN+rVV10", "starting_structure": "a calculated one from the Alexandria database"}, "values": {"mean_charges_e": {"Na": 0.88, "Y": 2.18, "Ga": 0.77, "Cl": -0.79}, "mean_basin_volumes_Å3": {"Na": 9.2, "Y": 14.1, "Ga": 24.0, "Cl": 34.6}}, "ground_state": {"method": "r²SCAN+rVV10", "program": "our DFT code", "energy_above_hull_meV_per_atom": 65, "magnetic_order": "none"}, "run_times": {"this_property": ["Our DFT code, r²SCAN+rVV10 single point with Bader charges (10 atoms, 162 k-points): 59 s on 4 vCPUs (Intel Xeon)."]}}